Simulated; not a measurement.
{"material": "amorphous Ca₅₉Zr₂₀Mg₁₆P₅", "nominal_atomic_percent": {"Ca": 59.0, "Mg": 16.0, "P": 5.0, "Zr": 20.0}, "how_its_cells_were_made": "The learned potential PET-MAD-S 1.6 cooled 6 melts of about 100 atoms (starting temperature 1700 to 2100 K) at 19 to 23 K/ps, with its pressure corrected to DFT's, to 45% of their starting temperature, and then to 300 K in a few ps. VASP, in r²SCAN at one k-point, without spin, then relaxed each glass's atoms and volume at 0 K. So fast a quench leaves more disorder than a real glass has, and the composition may really crystallise or unmix.", "caution": "Some of these results are doubtful; see the notes after them.", "cell": "Number 3 of 6. One cell's values scatter about the glass's.", "atoms_in_the_cell": {"Ca": 58, "Mg": 16, "P": 4, "Zr": 20}, "structure": {"method": "A learned potential's quench, relaxed in r²SCAN by VASP.", "cubic_cell_side_angstrom": 14.957, "positions_angstrom": {"Ca": [[6.49, 7.25, 13.96], [2.07, 11.47, 6.91], [3.57, 5.0, 2.06], [11.41, 13.47, 3.82], [9.31, 9.4, 13.98], [4.8, 13.85, 12.79], [10.99, 0.58, 13.88], [8.7, 0.36, 2.24], [6.86, 1.17, 5.28], [9.11, 14.07, 7.91], [11.42, 9.36, 2.75], [14.7, 10.66, 1.35], [14.29, 10.19, 5.09], [11.57, 7.93, 6.44], [14.25, 14.81, 1.5], [2.08, 4.8, 5.42], [13.24, 7.52, 14.56], [7.07, 4.66, 10.45], [0.24, 3.63, 1.69], [1.91, 12.62, 14.36], [11.29, 3.09, 2.29], [1.28, 7.96, 7.63], [8.68, 3.6, 14.46], [13.78, 2.02, 5.12], [13.13, 6.17, 3.44], [5.06, 4.15, 13.97], [8.05, 13.03, 14.22], [11.5, 12.05, 0.19], [7.81, 0.86, 11.46], [5.43, 13.6, 1.87], [11.66, 9.55, 11.32], [7.58, 8.24, 10.6], [4.94, 6.82, 7.36], [1.3, 4.75, 13.12], [3.62, 6.73, 10.93], [3.23, 1.49, 4.07], [4.03, 2.09, 11.26], [5.05, 12.89, 5.68], [5.43, 14.47, 8.79], [2.1, 13.4, 10.37], [9.38, 10.51, 8.32], [13.75, 5.03, 7.25], [1.45, 3.73, 9.26], [7.33, 11.99, 10.74], [2.31, 8.03, 14.54], [12.61, 3.79, 13.64], [2.11, 12.77, 3.42], [3.15, 1.34, 0.43], [13.99, 6.61, 10.73], [1.46, 7.81, 3.29], [4.62, 10.35, 8.96], [10.49, 5.69, 9.13], [4.58, 10.22, 12.73], [13.6, 13.23, 12.37], [4.97, 3.08, 7.69], [0.78, 10.04, 11.14], [1.57, 0.44, 7.31], [0.71, 1.25, 12.76]], "Mg": [[5.44, 4.41, 4.64], [11.0, 4.31, 5.61], [6.46, 1.11, 14.51], [8.72, 11.6, 2.24], [13.43, 9.73, 8.52], [8.24, 7.56, 7.33], [10.17, 1.46, 5.44], [8.43, 2.32, 8.38], [11.66, 11.6, 6.46], [10.17, 3.21, 11.18], [10.2, 6.23, 12.56], [8.28, 12.45, 5.13], [10.31, 12.65, 11.86], [10.24, 6.32, 0.87], [14.46, 13.6, 5.17], [3.46, 10.49, 1.65]], "P": [[3.93, 6.77, 4.39], [13.05, 1.18, 11.96], [6.91, 12.19, 7.86], [14.15, 2.25, 8.02]], "Zr": [[8.06, 8.54, 2.28], [12.09, 12.62, 9.43], [12.28, 14.65, 7.31], [7.19, 5.69, 1.88], [11.16, 0.35, 10.32], [9.51, 6.36, 3.92], [6.13, 2.74, 2.09], [6.4, 10.34, 0.59], [14.44, 12.56, 8.08], [4.96, 7.98, 2.13], [11.56, 2.47, 8.15], [8.95, 9.35, 4.94], [13.18, 3.24, 10.36], [8.24, 3.69, 3.71], [6.62, 9.98, 6.38], [6.05, 10.47, 3.44], [6.62, 7.25, 4.64], [14.05, 0.21, 9.65], [8.08, 4.77, 6.42], [3.96, 9.35, 4.97]]}}, "density": {"method": "The volume that VASP's r²SCAN gave after the learned potential's quench.", "known_error": "Against 31 measured amorphous metals it was 3% high on average, and its root-mean-square error in a change was 9%.", "g_per_cm3": 2.31}, "resistivity": {"method": "Calculated by the Kubo–Greenwood formula, in r²SCAN without spin, by our plane-wave PAW DFT code, at 500 eV on a shifted 3×3×3 mesh. The formula's delta function is broadened to a half-width of 0.1 eV at 1/e of its height. The conductivity is averaged over the axes. The structure is VASP's relaxed one, with no thermal motion, so the temperature enters only by the Fermi function. Spin–orbit coupling, localisation beyond the cell, and a real sample's impurities, voids and surfaces are left out.", "known_error": "It narrowly missed our bar on 93 measured amorphous metals with under 40% of Mn, Fe and Co. It was about 10% low on average, and the root-mean-square error of the logarithm was 26% (32% among films), against 53% for one constant. By a split made afterwards, the 71 that are based on transition metals give 21% against 28%, with 83% of clearly different pairs in the right order, where our bar is 85%. All ten that measure over 300 µΩ cm came out at 0.4 to 0.7 of that. Only one of the 93 held nitrogen, and none was a boride or phosphide of an early transition metal.", "at_300_k_microohm_cm": 143.0, "at_other_broadenings_microohm_cm": {"0.05 eV": 150.0, "0.2 eV": 144.0, "0.4 eV": 165.0}, "notes_on_the_results": {"cautions": ["Among the checked alloys that were calculated at 100 to 200 µΩ cm, one constant did as well as this method (22%), so a small difference from another such alloy may not be real."]}}, "density_of_states": {"method": "Our sums over the same levels, in r²SCAN without spin, by our plane-wave PAW DFT code, each broadened by exp(−x²/s²) with s = 0.15 eV, and counting both spins.", "known_error": "It wasn't checked against measurements. A measured Sommerfeld coefficient is larger than the bare one, by the electrons' coupling to vibrations and spins.", "at_the_fermi_level_per_ev_and_atom": 1.0}, "notes_on_the_results": {"caution": ["Some or all of this alloy's cells have partly unmixed, into domains about as wide as a cell. So the values can depend on the cell's size, and needn't be a uniform glass's."]}, "run_times": ["r²SCAN ground state and Kubo–Greenwood sums in our DFT code (98 atoms): 519 s on 16 vCPUs (AMD EPYC)."]}